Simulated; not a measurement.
{"formula": "C20H34N4O8Pd", "space_group": "P-1", "property": "spin–orbit splittings at the band edges", "method": {"name": "r²SCAN with spin–orbit coupling", "program": "dft", "known_error": "In our tests on 11 semiconductors with no atom heavier than tellurium, r²SCAN's split-off energies were typically 5% under the measured ones (in Carrier and Wei, arXiv:cond-mat/0403409), while its gaps are usually too narrow, and its spin splittings have had only one test against measurement (Sakano et al., arXiv:1205.3005)."}, "notes": ["The bands, and so the gap, were made self-consistent with spin–orbit coupling, with no atom moved.", "The crystal has an inversion, which with time reversal keeps every level twofold, so no band's spins are split.", "Coordinates of k are in the reciprocal axes of the conventional cell.", "The remaining notes are on the crystal's structure and ground state.", "In a crystal of molecules, the gap in r²SCAN+rVV10 was typically 35 to 45% narrower than by G₀W₀ in our tests."], "values": {"r²SCAN_gap_without_the_coupling_eV": 2.5, "r²SCAN_gap_with_the_coupling_eV": 2.47, "valence_top_at": "zone-boundary point k = (0.5, 0, 0)", "conduction_bottom_at": "Γ", "valence_spin_splitting_meV": 0, "valence_spin_splitting_coefficient_α_eV_Å": 0, "conduction_spin_splitting_meV": 0, "conduction_spin_splitting_coefficient_α_eV_Å": 0}, "structure": {"cell": {"a": 7.571, "b": 9.322, "c": 9.696, "alpha": 98.15, "beta": 111.08, "gamma": 113.97}, "sites": [["N", "2i", 0.0236, 0.7038, 0.9028], ["N", "2i", 0.4684, 0.2123, 0.4655], ["H", "2i", 0.0405, 0.1931, 0.6468], ["H", "2i", 0.1403, 0.5895, 0.6173], ["H", "2i", 0.1827, 0.4101, 0.7426], ["H", "2i", 0.1962, 0.7916, 0.616], ["H", "2i", 0.205, 0.0685, 0.4953], ["H", "2i", 0.2067, 0.7109, 0.379], ["H", "2i", 0.2152, 0.0182, 0.7476], ["H", "2i", 0.2034, 0.328, 0.4898], ["H", "2i", 0.2512, 0.2584, 0.9287], ["H", "2i", 0.2553, 0.5488, 0.4191], ["H", "2i", 0.35, 0.7175, 0.216], ["H", "2i", 0.4687, 0.1174, 0.9179], ["H", "2i", 0.4631, 0.4447, 0.6563], ["H", "2i", 0.4948, 0.392, 0.9271], ["H", "2i", 0.4907, 0.31, 0.1905], ["H", "2i", 0.4837, 0.1177, 0.1483], ["H", "2i", 0.4717, 0.9325, 0.3161], ["Pd", "1a", 0, 0, 0], ["C", "2i", 0.2041, 0.3033, 0.7097], ["C", "2i", 0.2583, 0.7044, 0.6157], ["C", "2i", 0.2969, 0.6771, 0.4716], ["C", "2i", 0.3098, 0.3261, 0.6007], ["C", "2i", 0.3357, 0.2788, 0.8565], ["C", "2i", 0.3594, 0.1856, 0.5648], ["C", "2i", 0.373, 0.1338, 0.8128], ["C", "2i", 0.3621, 0.1577, 0.3098], ["C", "2i", 0.4935, 0.1671, 0.7144], ["C", "2i", 0.4829, 0.7808, 0.7576], ["O", "2i", 0.1199, 0.6293, 0.8867], ["O", "2i", 0.1462, 0.8654, 0.9809], ["O", "2i", 0.1751, 0.3617, 0.1481], ["O", "2i", 0.1574, 0.0674, 0.236]], "relaxed_in": "r²SCAN+rVV10", "starting_structure": "a measured one from the Crystallography Open Database"}, "ground_state": {"method": "r²SCAN+rVV10", "program": "dft", "energy_above_hull_meV_per_atom": 258, "magnetic_order": "none"}, "notes_on_the_results": {"notes": ["Without the coupling, neither edge is a threefold level that lies clear of the other bands, so no split-off energy is given.", "The remaining notes are on the crystal's structure and ground state.", "Its volume ends 8% smaller than in the measured structure from which it began. The calculation leaves out thermal and zero-point expansion."]}, "run_times": {"this_property": ["r²SCAN single point, 2 runs (67 atoms): 10 s (3×3×3 k-mesh) and 28 s (80 k-points) on 16 vCPUs (Intel Xeon).", "r²SCAN single point with band energies, 2 runs (67 atoms, 3×3×3 k-mesh): 34 s (bands at 59 k-points) and 57 s (bands at 94 k-points) on 16 vCPUs (Intel Xeon).", "r²SCAN+SOC single point with band energies (67 atoms, 3×3×3 k-mesh, with a search for the band edges over many further k-points): 33 s on 16 vCPUs (Intel Xeon).", "Together these used 43 vCPU-minutes."]}}